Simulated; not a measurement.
{"formula": "Cu3(SeO3)2F2", "space_group": "C2/m", "property": "phonon spectrum", "method": {"name": "harmonic phonons by finite displacements in r²SCAN+rVV10", "program": "The DFT code for the forces and phonopy 4.13 for the interpolation, with our own scripts for the force constants and sums", "known_error": "In our tests of r²SCAN on magnetic insulators, mostly with a U, the highest optical frequency at Γ, without any longitudinal shift, was typically 1% from the measured one and at worst 35% (17 crystals), and the entropy, which lacks the spins' part, up to 22% too low (4)."}, "notes": ["The force constants are from frozen waves at 6 distinct wavevectors, on a superlattice that is at least 10 Å across.", "The LO–TO splitting is from Born charges and ε∞ found by perturbation theory with PBEsol+U, on the crystal as relaxed in PBEsol+U, with a U of 7 eV on Cu, so the longitudinal modes and the highest frequency are less sure than the rest.", "The optical frequencies at Γ are without the shift of the longitudinal modes.", "The sums over the modes are given whether or not the crystal survives to each temperature, and leave out anharmonicity, thermal expansion and the spins' part.", "An instability between the calculated wavevectors could be missed, as could a weak one to a uniform strain.", "The Debye temperature is that of a Debye spectrum with the same mean frequency, and can lie far from the usual one, which rests on the sound waves.", "Wavevectors q are in the reciprocal axes of the conventional cell.", "The remaining notes are on the crystal's structure and ground state.", "r²SCAN binds monovalent Cu in oxides too weakly against divalent Cu and the metal, by about 0.1 eV for each Cu atom in our test against measurement. So it makes Cu₂O unstable against CuO and Cu, though the real one is stable.", "Without a U, the gap in r²SCAN+rVV10 of a compound with moments on an open d shell can be several times too narrow.", "r²SCAN+rVV10 can choose the wrong magnetic order, or give one to a crystal that really has none."], "caution": "Some of these results are doubtful; see the notes after them.", "values": {"has_imaginary_modes": null, "highest_frequency_cm-1": 871, "optical_frequencies_at_gamma_cm-1": [34, 39, 50, 55, 81, 92, 120, 123, 145, 146, 147, 182, 187, 188, 219, 252, 254, 258, 279, 302, 320, 353, 447, 450, 452, 497, 516, 518, 583, 596, 626, 641, 739, 749, 819, 851], "highest_longitudinal_frequency_at_gamma_cm-1": 858, "frequencies_at_zone_boundary_cm-1": {"q = (0, 0, 1/2)": [15, 42, 45, 56, 57, 67, 70, 77, 99, 107, 122, 142, 156, 162, 162, 183, 197, 212, 259, 259, 268, 279, 300, 321, 350, 440, 453, 455, 516, 517, 525, 601, 601, 628, 639, 739, 751, 829, 850], "q = (1/2, 1/2, 1/2)": [15, 55, 63, 72, 75, 76, 92, 117, 122, 131, 134, 147, 161, 161, 175, 177, 207, 210, 235, 241, 260, 264, 302, 302, 363, 424, 463, 467, 499, 506, 521, 584, 605, 657, 661, 759, 778, 818, 852], "q = (1, 0, 0)": [27, 55, 62, 67, 72, 80, 86, 100, 124, 126, 139, 141, 155, 171, 180, 187, 190, 216, 230, 266, 268, 274, 285, 316, 350, 445, 455, 468, 502, 510, 517, 581, 609, 631, 646, 768, 791, 814, 871], "q = (1/2, 1/2, 0)": [39, 59, 60, 75, 82, 86, 103, 119, 122, 132, 136, 143, 147, 161, 167, 172, 206, 211, 235, 243, 259, 268, 302, 303, 362, 432, 446, 475, 503, 508, 519, 581, 600, 651, 663, 757, 781, 832, 845], "q = (1, 0, 1/2)": [44, 52, 61, 69, 77, 79, 86, 108, 108, 115, 138, 164, 166, 172, 173, 179, 182, 220, 232, 252, 266, 282, 289, 314, 348, 454, 455, 458, 499, 508, 517, 581, 613, 633, 643, 771, 790, 825, 858]}, "dispersion_cm-1": {"(ζ, 0, 0)": {"ζ = 0": [0, 0, 0, 39, 50, 54, 55, 81, 120, 122, 123, 145, 146, 150, 182, 187, 188, 219, 252, 254, 269, 279, 302, 320, 353, 447, 452, 453, 508, 516, 518, 596, 600, 626, 641, 739, 789, 851, 859], "ζ = 1/2*": [20, 29, 50, 61, 71, 77, 94, 99, 106, 112, 119, 136, 158, 164, 165, 187, 194, 224, 245, 250, 272, 276, 292, 318, 352, 446, 453, 466, 504, 512, 516, 587, 606, 628, 642, 751, 789, 834, 868], "ζ = 1": [27, 55, 62, 67, 72, 80, 86, 100, 124, 126, 139, 141, 155, 171, 180, 187, 190, 216, 230, 266, 268, 274, 285, 316, 350, 445, 455, 468, 502, 510, 517, 581, 609, 631, 646, 768, 791, 814, 871]}, "(0, ζ, 0)": {"ζ = 0": [0, 0, 0, 34, 50, 55, 56, 81, 92, 120, 123, 145, 147, 150, 182, 188, 195, 219, 252, 254, 258, 299, 306, 320, 353, 447, 450, 452, 497, 518, 522, 583, 596, 626, 709, 739, 749, 819, 851], "ζ = 1/2*": [28, 55, 56, 65, 70, 107, 120, 120, 127, 129, 137, 144, 149, 155, 159, 174, 190, 225, 231, 249, 256, 273, 304, 305, 361, 428, 445, 472, 501, 513, 520, 579, 603, 650, 667, 759, 780, 819, 851], "ζ = 1": [27, 55, 62, 67, 72, 80, 86, 100, 124, 126, 139, 141, 155, 171, 180, 187, 190, 216, 230, 266, 268, 274, 285, 316, 350, 445, 455, 468, 502, 510, 517, 581, 609, 631, 646, 768, 791, 814, 871]}, "(0, 0, ζ)": {"ζ = 0": [0, 0, 0, 39, 50, 55, 69, 81, 120, 123, 131, 145, 146, 147, 182, 187, 199, 219, 252, 254, 268, 279, 302, 320, 354, 447, 450, 452, 516, 518, 522, 596, 611, 626, 641, 739, 752, 825, 851], "ζ = 1/4*": [8, 33, 41, 44, 56, 56, 68, 75, 110, 118, 123, 144, 153, 156, 172, 185, 198, 216, 255, 256, 268, 279, 301, 320, 352, 442, 453, 453, 516, 516, 524, 597, 608, 627, 640, 739, 751, 827, 851], "ζ = 1/2": [15, 42, 45, 56, 57, 67, 70, 77, 99, 107, 122, 142, 156, 162, 162, 183, 197, 212, 259, 259, 268, 279, 300, 321, 350, 440, 453, 455, 516, 517, 525, 601, 601, 628, 639, 739, 751, 829, 850]}}, "density_of_states": {"bin_width_cm-1": 50, "percent_of_modes": [4, 14, 13, 12, 7, 9, 3, 2, 3, 5, 7, 3, 5, 2, 1, 5, 3, 2]}, "mean_frequency_cm-1": 326, "mean_frequency_by_element_cm-1": {"Cu": 202, "Se": 248, "O": 452, "F": 213}, "debye_temperature_of_the_mean_frequency_K": 626, "widest_gap_cm-1": 61, "branch_groups": [{"branches": 24, "range_cm-1": [0, 321], "kinetic_energy_percent": {"O": 31, "Cu": 31, "Se": 19, "F": 18}}, {"branches": 1, "range_cm-1": [348, 363], "kinetic_energy_percent": {"Cu": 67, "Se": 24}}, {"branches": 3, "range_cm-1": [424, 476], "kinetic_energy_percent": {"O": 70, "F": 19}}, {"branches": 3, "range_cm-1": [496, 527], "kinetic_energy_percent": {"O": 45, "F": 31, "Cu": 21}}, {"branches": 4, "range_cm-1": [579, 709], "kinetic_energy_percent": {"O": 85, "Se": 11}}, {"branches": 2, "range_cm-1": [739, 792], "kinetic_energy_percent": {"O": 91}}, {"branches": 2, "range_cm-1": [814, 871], "kinetic_energy_percent": {"O": 89, "Se": 11}}], "zero_point_energy_meV_per_atom": 60.7, "vibrational_free_energy_meV_per_atom": {"50 K": 60, "100 K": 57, "200 K": 43, "298 K": 21, "600 K": -84, "1000 K": -278}, "vibrational_entropy_J_per_K_mol_atoms": {"50 K": 3.3, "100 K": 8.7, "200 K": 18.0, "298 K": 25.2, "600 K": 40.3, "1000 K": 52.4}, "isochoric_heat_capacity_J_per_K_mol_atoms": {"50 K": 5.3, "100 K": 10.4, "200 K": 16.3, "298 K": 19.6, "600 K": 23.2, "1000 K": 24.3}, "isochoric_specific_heat_at_298_K_J_per_g_K": 0.527, "mean_on_site_force_constant_N_per_m": {"Cu": 227, "Se": 491, "O": 250, "F": 85}, "rms_displacement_along_one_axis_at_298_K_Å": null, "rms_displacement_along_one_axis_at_0_K_Å": null, "rms_displacement_by_axis_at_298_K_Å": null}, "structure": {"cell": {"a": 8.665, "b": 6.171, "c": 6.677, "beta": 109.04}, "sites": [["Cu", "2a", 0, 0, 0], ["Cu", "4i", 0.4583, 0, 0.2387], ["Se", "4i", 0.1587, 0, 0.6939], ["O", "4i", 0.3513, 0, 0.8562], ["O", "8j", 0.0674, 0.1916, 0.8134], ["F", "4i", 0.3151, 0, 0.393]], "relaxed_in": "r²SCAN+rVV10", "starting_structure": "a calculated one, made by putting other elements into a structure from the Materials Project or the Crystallography Open Database and relaxing it with the learned potential PET-OMat"}, "ground_state": {"method": "r²SCAN+rVV10", "program": "dft", "energy_above_hull_meV_per_atom": 61, "magnetic_order": "antiferromagnetic"}, "notes_on_the_results": {"notes": ["No mode is imaginary at the wavevectors that were calculated. Between them the interpolation dips to 22i cm⁻¹ in a few modes, which is probably its own error. Calculated directly at q = (1/3, 0, 1/6), where it gave 22i, the lowest mode is 15 cm⁻¹.", "The zone's boundary is listed only where a wave doubles the cell. The softest mode there has 48% of its kinetic energy on Se, 28% on Cu and 24% on O, and moves the atoms mostly along b. O moves furthest.", "The displacements are unsettled and may be far off, and the sums at 50 to 200 K are less sure than the rest, since they rest on the longest waves, which the interpolation makes too soft.", "A mode at Γ or on the zone's boundary is too soft, beside the calculation's noise, to be sure of its frequency or that it's real.", "The forces are those of its calculated antiferromagnetic order at 0 K.", "The dispersion's lines are in the reciprocal axes of the conventional cell, and run from Γ up to the wave that doubles the primitive cell. A point with * is interpolated, which is least sure for the lowest branches, and can make a real mode imaginary. At ζ = 0 the longitudinal modes have their shift for that direction. Here the interpolation may well make the lowest modes too soft."]}, "run_times": {"this_property": ["r²SCAN+rVV10 single point, 121 runs (spin-polarised): from 20 s (26 atoms, 72 k-points) to 3.3 min (78 atoms, 24 k-points) on 16 vCPUs, summing to 1.7 h.", "PBEsol+U single point, 2 runs (26 atoms, 30 k-points, spin-polarised): 14 to 21 s each on 4 vCPUs (AMD EPYC).", "PBEsol+U single point (26 atoms, 120 k-points, spin-polarised): 18 s on 16 vCPUs (AMD EPYC).", "PBEsol+U search for the lowest filling of the orbitals (26 atoms, 15 k-points, spin-polarised, light settings): 39 s on 4 vCPUs (AMD EPYC).", "PBEsol+U relaxation (26 atoms, 30 k-points, spin-polarised, 11 steps): 23 s on 16 vCPUs (AMD EPYC).", "PBEsol+U single point with band energies, 2 runs (26 atoms, 120 k-points, spin-polarised): 17 s (bands at 36 k-points) and 34 s (bands at 74 k-points) on 16 vCPUs (AMD EPYC).", "PBEsol+U DFPT permittivity and Born charges with their ground state (26 atoms, 48 k-points, further k-points of its own for the field's response, spin-polarised): 1.9 min on 16 vCPUs (AMD EPYC).", "phonopy, phonon spectrum and thermal properties from given force constants (13 atoms): 4 s on 4 vCPUs (AMD EPYC).", "phonopy, phonon density of states from given force constants (13 atoms): 2 s on 4 vCPUs (AMD EPYC).", "phonopy, phonon dispersion from given force constants (13 atoms): 1 s on 4 vCPUs (AMD EPYC).", "Together these used 28 vCPU-hours."]}}